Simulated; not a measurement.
{"formula": "FeIr3", "space_group": "I4/mmm", "property": "relaxed structure and formation energy", "method": {"name": "r²SCAN", "program": "dft", "known_error": "On magnetic metals in our tests, it missed measured formation enthalpies by 0.08 eV per atom and volumes by 2% on average. Its competing phases and elements may have used one too. Put on one zero, their energies agreed within 0.13 meV per atom in nine of ten, but about one magnetic run in fifty ended in another state."}, "notes": ["A learned potential took the relaxation's first steps, and DFT finished it. No distortion of lower symmetry was looked for, except any that an order of spins or orbitals brings, so the crystal may be unstable against one.", "The values with spin–orbit coupling rest on a further run, with no atom moved and the spins started along c. All the others leave it out.", "The hull is built from a list of measured and predicted phases of these elements, in the same method. Most of those were relaxed by a learned potential and then loosely by DFT, which in a few left the potential's cell as it was.", "In our tests the cohesive energies of 22 transition metals missed by 0.4 eV per atom on average, and a compound carries its elements' errors in proportion.", "The states at the Fermi level are averaged over about 0.1 eV.", "A label such as Ir1 counts that element's sites, in the structure's order.", "The formation energy is relative to ferromagnetic bcc Fe and fcc Ir.", "The relaxed crystal is itself among the listed phases, one from the Materials Project.", "r²SCAN puts the magnetic metals Cr, Fe and Co too low in energy beside many of their compounds, so one that has been made can seem unstable, most of all where that element is among its competing phases. In our tests, the formation energies of CoSb, Co₂P, Zr₂Co, HfCo₂, FeGe, FeSi and Cr₃Si lay about 0.1 to 0.2 eV per atom above measured ones, but those of Pt's alloys with Cr or Fe (CrPt₃, FePt, FePt₃ and Fe₃Pt) lay about as far below.", "r²SCAN can give a metal moments that are too large, or that the real one lacks, and can choose the wrong order."], "caution": "Some of these results are doubtful; see the notes after them.", "structure": {"cell": {"a": 3.813, "c": 7.587}, "sites": [["Fe", "2a", 0, 0, 0], ["Ir", "2b", 0, 0, 0.5], ["Ir", "4d", 0, 0.5, 0.25]], "relaxed_in": "r²SCAN", "before_relaxation": {"source": "a calculated one from the Materials Project", "space_group": "I4/mmm", "cell": {"a": 3.817, "c": 7.605}, "sites": [["Fe", "2a", 0, 0, 0], ["Ir", "2b", 0, 0, 0.5], ["Ir", "4d", 0, 0.5, 0.25]]}}, "values": {"formation_energy_eV_per_atom": -0.098, "energy_above_hull_meV_per_atom": 16, "cohesive_energy_eV_per_atom": 6.61, "band_gap_eV": 0.0, "states_at_fermi_level_per_eV_per_atom": 0.62, "unenhanced_sommerfeld_coefficient_mJ_per_K2_per_mol_of_atoms": 1.46, "density_g_per_cm3": 19.05, "volume_Å3_per_atom": 13.79, "magnetic_order": "ferromagnetic", "kind_of_order_is_decided_in_this_method": true, "net_moment_μB_per_formula_unit": 3.54, "formation_energy_with_spin_orbit_eV_per_atom": -0.101, "band_gap_with_spin_orbit_eV": 0.0, "states_at_fermi_level_with_spin_orbit_per_eV_per_atom": 0.64, "dimensions_of_bonding": 3, "is_polar": false, "nearest_neighbours_Å": {"Fe–Ir": 2.69, "Ir–Ir": 2.69}, "neighbours": {"Fe": "12 Ir (8 at 2.69 and 4 at 2.70 Å) [cuboctahedron]", "Ir1": "8 Ir at 2.69 Å and 4 Fe at 2.70 Å [cuboctahedron]", "Ir2": "4 Fe at 2.69 Å and 8 Ir (4 at 2.69 and 4 at 2.70 Å) [cuboctahedron]"}, "shortest_distances_of_other_pairs_Å": {"Fe–Fe": 3.81}, "lowest_mixture_of_other_formulas": [{"formula": "FeIr7", "space_group": "Fm-3m", "share_of_atoms": 0.667, "formation_energy_eV_per_atom": -0.071, "structure_is_from": "Alexandria"}, {"formula": "FeIr", "space_group": "Pm-3m", "share_of_atoms": 0.333, "formation_energy_eV_per_atom": -0.2, "structure_is_by_analogy": true}], "energy_above_that_mixture_meV_per_atom": 16}, "measured": ["Measured on Ir3Fe (chengdeite, Pm-3m): density 19.3 g/cm³ (X-ray density)."], "notes_on_the_results": {"notes": ["Another structure of this formula, one from the Materials Project in space group Pm-3m, lies 15 meV per atom above the crystal.", "A non-collinear magnetic order, of which none was calculated, is likely to be lower."]}, "run_times": {"relaxation_and_ground_state": ["The learned potential PET-OMat, first guess at the structure, which DFT may not use (4 atoms): 8 s on 4 vCPUs (AMD EPYC).", "r²SCAN single point, 8 runs: from 6 s (4 atoms, 800 k-points, light settings) to 18 s (8 atoms, 432 k-points, spin-polarised, light settings) on 4 vCPUs (AMD EPYC), summing to 77 s.", "r²SCAN single point, 6 runs (spin-polarised): from 14 s (16 atoms, 256 k-points, light settings) to 58 s (16 atoms, 1,200 k-points) on 16 vCPUs (AMD EPYC), summing to 2.7 min.", "r²SCAN relaxation (4 atoms, 800 k-points, spin-polarised, 5 steps): 13 s on 4 vCPUs (AMD EPYC).", "r²SCAN relaxation, 5 runs (spin-polarised): from 12 s (8 atoms, 384 k-points, 4 steps) to 26 s (16 atoms, 192 k-points, 5 steps) on 16 vCPUs (AMD EPYC), summing to 93 s.", "r²SCAN single point with band energies (4 atoms, 4,800 k-points, bands at 301 k-points, spin-polarised): 16 s on 16 vCPUs (AMD EPYC).", "r²SCAN single point with density of states (4 atoms, 15×15×15 k-mesh, spin-polarised): 9 s on 16 vCPUs (AMD EPYC).", "r²SCAN+SOC single point with density of states (4 atoms, 15×15×15 k-mesh): 1.7 min on 16 vCPUs (AMD EPYC).", "Together these used 1.8 vCPU-hours."]}}